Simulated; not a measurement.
{"formula": "Zn2InGaO5", "space_group": "P6_3/mmc", "property": "effective masses", "method": {"name": "r²SCAN without spin–orbit coupling or phonons, as the bare bands' conductivity masses, averaged over each edge's carriers at 300 K", "program": "The DFT code and BoltzTraP2 26.3.1"}, "notes": ["A carrier's mass is the harmonic mean over directions.", "The distance to the next band is the least at one k-point, among the states within 0.1 eV of the edge.", "Spin–orbit coupling on its heavy atoms can change the masses markedly.", "The remaining notes are on the crystal's structure and ground state.", "The gap of an oxide of Zn, Cd, In or tetravalent Sn in r²SCAN is often half the real one."], "caution": "Some of these results are doubtful; see the notes after them.", "structure": {"cell": {"a": 3.3, "c": 22.371}, "sites": [["Zn", "4f", "1/3", "2/3", 0.1357], ["In", "2a", 0, 0, 0], ["Ga", "2b", 0, 0, 0.25], ["O", "2c", "1/3", "2/3", 0.25], ["O", "4e", 0, 0, 0.1623], ["O", "4f", "1/3", "2/3", 0.0482]], "relaxed_in": "r²SCAN", "starting_structure": "a calculated one from the Materials Project"}, "values": {"electron_mass_mₑ": 0.24, "electron_masses_by_direction_mₑ": {"in the ab plane": 0.24, "along c": 0.23}, "electron_density_of_states_mass_mₑ": 0.23, "effective_density_of_conduction_states_at_300_K_per_cm3": 2.8e+18, "conduction_bottom_at": "Γ", "distance_to_the_next_conduction_band_eV": 0.53, "hole_mass_mₑ": 3.0, "hole_masses_by_direction_mₑ": {"in the ab plane": 2.0, "along c": 37}, "hole_density_of_states_mass_mₑ": 6.2, "effective_density_of_valence_states_at_300_K_per_cm3": 3.8e+20, "valence_top_at": "Γ", "distance_to_the_next_valence_band_eV": 0.0}, "measured": ["Measured: electron mass 0.2 m_e (Seebeck coefficient against carrier density)."], "ground_state": {"method": "r²SCAN", "program": "dft", "energy_above_hull_meV_per_atom": 16, "magnetic_order": "none"}, "notes_on_the_results": {"notes": ["Two bands meet at the valence top.", "The gap of these bands, 1.82 eV, is well under HSE06's with spin–orbit coupling, 3.04, so a light band's mass is probably too light."], "on_the_method": {"known_error": "These bands' gap is far from HSE06's, which our tests don't cover, and a light band's mass can then be off by a factor of two or more."}}, "run_times": {"this_property": ["r²SCAN single point with band energies, 3 runs (18 atoms, 49 k-points): from 7 s (bands at 40 k-points) to 17 s (bands at 33 k-points) on 4 vCPUs, summing to 34 s.", "r²SCAN single point with band energies, 3 runs (18 atoms, 49 k-points): from 7 s (bands at 73 k-points) to 19 s (bands at 320 k-points) on 16 vCPUs (AMD EPYC), summing to 42 s.", "BoltzTraP2, band interpolation and Boltzmann transport (18 atoms, 11 bands, 169 irreducible k-points): 17 s on 4 vCPUs (Intel Xeon).", "Together these used 15 vCPU-minutes."]}}